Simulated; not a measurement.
{"formula": "Ac2ZnFeO6", "space_group": "C2/m", "property": "plasma frequency and Fermi velocity", "method": {"name": "r²SCAN+U (U = 2.5 eV on Fe)", "program": "The DFT code and BoltzTraP2 26.3.1", "known_error": "In our tests on 28 metals, its plasma frequencies missed the measured ones by 13% in the median and were mostly too high, most of all in the magnets Fe and FeSn, at 1.7 and 2.6 times the measured."}, "notes": ["BoltzTraP2 interpolated the bands from 1233 irreducible k-points. The sums over the Fermi surface are at 300 K, without spin–orbit coupling. The plasma frequency is Drude's, unscreened. All electrons are taken to have one mean free path λ, which isn't calculated. Correlations that make electrons heavier are left out.", "These figures depend on the U, and this method can leave a real Mott insulator metallic.", "These are the figures of the magnetic order that is given, and can change much with that order.", "The remaining notes are on the crystal's structure and ground state.", "r²SCAN+U can choose the wrong magnetic order, or give one to a crystal that really has none."], "caution": "The crystal's structure or ground state is in some doubt; see the notes after the results.", "values": {"plasma_frequency_eV": 2.12, "rms_fermi_velocity_1e5_m_per_s": 4.25, "resistivity_times_mean_free_path_1e-16_ohm_m2": 49.7, "lowest_plasma_frequency_eV": 2.05, "highest_plasma_frequency_eV": 2.22, "resistivity_times_mean_free_path_along_best_axis_1e-16_ohm_m2": 46.6, "resistivity_times_mean_free_path_along_worst_axis_1e-16_ohm_m2": 52.0, "spin_polarisation_of_current_percent": 100}, "structure": {"cell": {"a": 9.72, "b": 5.599, "c": 5.644, "beta": 125.45}, "sites": [["Zn", "2a", 0, 0, 0], ["Fe", "2d", 0, 0.5, 0.5], ["Ac", "4i", 0.25, 0, 0.7488], ["O", "4i", 0.256, 0, 0.2137], ["O", "8j", 0.022, 0.2552, 0.2783]], "relaxed_in": "r²SCAN+U (U = 2.5 eV on Fe)", "starting_structure": "a calculated one from the Alexandria database"}, "ground_state": {"method": "r²SCAN+U", "program": "dft", "energy_above_hull_meV_per_atom": 0, "magnetic_order": "ferromagnetic"}, "notes_on_the_results": {"notes": ["The plasma frequency is 2.22 eV along b, 2.09 at 13° from c and 2.05 at 13° from the normal to the bc plane, with a root mean square of 2.12.", "The resistivity times λ is 46.6 × 10⁻¹⁶ Ω m² along b, 50.6 at 10° from c and 52.0 at 10° from the normal to the bc plane, with a harmonic mean of 49.7.", "The mean plasma frequency is 2.12 eV for the majority spin and 0.00 eV for the minority spin, which add in squares. In these sums the two spins have 0.12 and 0.00 states per eV and atom. With one relaxation time, the current's spin polarisation is 100%, in favour of the majority spin.", "The remaining notes are on the crystal's structure and ground state.", "The crystal comes out as a metal with its U, which suits insulators: a U favours moments, and an order of charges or orbitals that would open a gap can be missed."]}, "run_times": {"this_property": ["r²SCAN+U single point with band energies, 6 runs (10 atoms, 9×9×9 k-mesh, spin-polarised): from 73 s (bands at 320 k-points) to 2.1 min (bands at 616 k-points) on 16 vCPUs, summing to 9.2 min.", "BoltzTraP2, band interpolation and Boltzmann transport, 3 runs (10 atoms, 2 bands): from 3 s (476 irreducible k-points) to 7 s (1,233 irreducible k-points) on 4 vCPUs (AMD EPYC), summing to 14 s.", "Together these used 2.5 vCPU-hours."]}}